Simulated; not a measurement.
{"formula": "AgCu2F6", "space_group": "P2_1/c", "property": "relaxed structure and formation energy", "method": {"name": "r²SCAN", "program": "dft", "known_error": "On oxides and halides in our tests, it missed measured formation enthalpies by 0.07 eV per atom and volumes by 1% on average. Its competing phases and elements may have used any of our builds. Put on one zero, their energies agreed within 0.13 meV per atom in nine of ten, but about one magnetic run in fifty ended in another state."}, "notes": ["A learned potential took the relaxation's first steps, and DFT finished it. No distortion of lower symmetry was looked for, except any that an order of spins or orbitals brings, so the crystal may be unstable against one.", "The hull is built from a list of measured and predicted phases of these elements, in the same method. Most of those were relaxed by a learned potential and then loosely by DFT, which in a few left the potential's cell as it was.", "In our tests the cohesive energies of 22 transition metals missed by 0.4 eV per atom on average, and a compound carries its elements' errors in proportion.", "A label such as F1 counts that element's sites, in the structure's order.", "The formation energy is relative to fcc Ag, fcc Cu and F₂ molecules.", "Its gap is called direct or indirect in the zone of the magnetic cell, which is twice as large as the crystal's primitive cell and folds its bands.", "r²SCAN can choose the wrong magnetic order, or give one to a crystal that really has none."], "caution": "Some of these results are doubtful; see the notes after them.", "values": {"formation_energy_eV_per_atom": -1.656, "energy_above_hull_meV_per_atom": 15, "cohesive_energy_eV_per_atom": 3.43, "band_gap_eV": 0.61, "gap_is_direct": false, "least_direct_gap_eV": 0.72, "density_g_per_cm3": 5.11, "volume_Å3_per_atom": 12.6, "magnetic_order": "antiferromagnetic", "kind_of_order_is_decided_in_this_method": true, "net_moment_μB_per_formula_unit": 0.0, "dimensions_of_bonding": 3, "is_polar": false, "nearest_neighbours_Å": {"Cu–F": 1.89, "Ag–F": 2.09}, "neighbours": {"Ag": "6 F (2 at 2.09, 2 at 2.12 and 2 at 2.52 Å) [AgF₆ octahedron, uneven bonds, angles 77 to 103°]", "Cu": "6 F (4 at 1.89 to 1.91 and 2 at 2.37 Å) [CuF₆ octahedron, uneven bonds, angles 72 to 103°]", "F1": "2 Cu at 1.89 and 2.37 Å and 1 Ag at 2.12 Å", "F2": "2 Cu at 1.91 and 2.37 Å and 1 Ag at 2.09 Å", "F3": "2 Cu at 1.90 and 1.91 Å (136° apart) and 1 Ag at 2.52 Å"}, "shortest_distances_of_other_pairs_Å": {"Ag–Cu": 3.4, "Cu–Cu": 3.48}, "lowest_mixture_of_other_formulas": [{"formula": "CuF2", "space_group": "P2_1/c", "share_of_atoms": 0.556, "formation_energy_eV_per_atom": -1.833, "structure_is_from": "the Materials Project"}, {"formula": "Ag3CuF8", "space_group": "R-3m", "share_of_atoms": 0.444, "formation_energy_eV_per_atom": -1.467, "structure_is_by_analogy": true}], "energy_above_that_mixture_meV_per_atom": 15}, "structure": {"cell": {"a": 4.755, "b": 4.683, "c": 10.713, "beta": 108.1}, "sites": [["Ag", "2a", 0, 0, 0], ["Cu", "4e", 0.3371, 0.0031, 0.3306], ["F", "4e", 0.0591, 0.2106, 0.8346], ["F", "4e", 0.2869, 0.6756, 0.9823], ["F", "4e", 0.4147, 0.198, 0.1885]], "relaxed_in": "r²SCAN", "before_relaxation": {"source": "a calculated one from the Alexandria database", "space_group": "P4_2/mnm", "cell": {"a": 4.859, "c": 9.782}, "sites": [["Ag", "2a", 0, 0, 0], ["Cu", "4e", 0, 0, 0.3315], ["F", "4f", 0.3229, 0.3229, 0], ["F", "8j", 0.291, 0.291, 0.316]]}}, "notes_on_the_results": {"notes": ["The crystal's relaxation began in space group P4_2/mnm with 18 atoms in the primitive cell, and didn't keep that symmetry.", "Through its 6 F, Ag shares edges with 2 Cu, and corners with 8 Cu. Through its 6 F, Cu shares edges with 1 Ag and 1 Cu, and corners with 4 Ag and 4 Cu (Cu–F–Cu 133 to 136°).", "Another structure of this formula, one from Alexandria in space group C2/m, lies 1 meV per atom above the crystal, which counts as a tie, and has nearly the same volume.", "Against the structure on which the magnetic orders were first compared, the lowest one's relaxation strains the crystal by up to 7.1% and shifts atoms by up to 0.19 Å.", "Without a U, the gap in r²SCAN of a compound with moments on an open d shell can be several times too narrow."]}, "run_times": {"relaxation_and_ground_state": ["The learned potential PET-MAD, first guess at the structure, which DFT may not use (18 atoms): 15 s on 4 vCPUs (AMD EPYC).", "r²SCAN single point, 12 runs (18 atoms): from 13 s (128 k-points, light settings) to 40 s (128 k-points, spin-polarised, light settings) on 4 vCPUs (AMD EPYC), summing to 5.4 min.", "r²SCAN single point, 30 runs (spin-polarised): from 9 s (18 atoms, 128 k-points, light settings) to 73 s (36 atoms, 256 k-points) on 16 vCPUs (AMD EPYC), summing to 9.7 min.", "r²SCAN relaxation, 11 runs (spin-polarised): from 16 s (18 atoms, 192 k-points, 5 steps) to 64 s (36 atoms, 100 k-points, 6 steps) on 16 vCPUs (AMD EPYC), summing to 7.3 min.", "r²SCAN single point (36 atoms, 64 k-points, spin-polarised, light settings): 31 s on 16 vCPUs (AMD EPYC).", "r²SCAN single point with band energies, 2 runs (36 atoms, 256 k-points, spin-polarised): 72 s (bands at 23 k-points) and 1.7 min (bands at 117 k-points) on 16 vCPUs (AMD EPYC).", "Together these used 5.8 vCPU-hours."]}}